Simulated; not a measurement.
{"formula": "Na2Mn(SO4)2", "space_group": "C2/c", "property": "surface energy and band edges", "of": {"face": "(1 1 -1)", "termination": "Na, with O at 0.63 Å, O at 1.37 Å and SO2 at 2.02 Å beneath it as cut"}, "method": {"name": "r²SCAN+U (U = 1.7 eV on Mn) on a slab, with HSE06 for the band edges that are marked so", "program": "dft", "known_error": "Magnets with a gap are untested, and on ten faces of other crystals ionisation energies were on average 0.8 eV too low in r²SCAN and 0.4 eV off in HSE06, and up to 1.7 and 1.1 too low. No slab in those tests had a U."}, "notes": ["The slab was started in the crystal's magnetic order, and no other was tried at the face.", "The band edges are the crystal's own, and leave out the face's states in the gap.", "The moments are sizes, for each element's outermost atoms, however deep those lie. Each is within a sphere whose radius is about 0.4 of its atom's shortest bond, so a change in that bond at the face changes the value by that alone.", "The cut isn't flat, but goes round some atoms.", "The cut breaks 25.0 Na–O (2.38 to 3.02 Å) and 3.6 Mn–O (2.20 Å) bonds per nm², for the two new faces together.", "With a U, the d or f electrons at a face may have several states, and no other was sought.", "The slab is bare and stoichiometric. A learned potential (PET-OMat) chose its cut and starting positions, from which r²SCAN+U relaxed it, with its middle held. A reconstruction may have been missed.", "The remaining notes are on the crystal's structure and ground state.", "In our tests on oxides of divalent Mn or Ni, the gap in r²SCAN with a U was mostly too narrow, by up to 1.8 eV.", "r²SCAN+U can choose the wrong magnetic order, or give one to a crystal that really has none."], "caution": "Some of these results are doubtful; see the notes after them.", "structure": {"cell": {"a": 10.067, "b": 8.132, "c": 8.676, "beta": 116.68}, "sites": [["Na", "8f", 0.137, 0.0532, 0.4404], ["Mn", "4e", 0, 0.5789, 0.25], ["S", "8f", 0.1901, 0.2865, 0.1872], ["O", "8f", 0.1111, 0.1277, 0.141], ["O", "8f", 0.1464, 0.3949, 0.0357], ["O", "8f", 0.1464, 0.2389, 0.7308], ["O", "8f", 0.1543, 0.369, 0.3173]], "relaxed_in": "r²SCAN+U (U = 1.7 eV on Mn)", "starting_structure": "a measured one from the Crystallography Open Database", "slab": {"atoms": 156, "thickness_A": 17.0, "surface_cell": {"a": 9.91, "b": 11.89, "gamma": 107.8}}}, "values": {"surface_energy_J_per_m2": 0.42, "ionisation_energy_eV": 5.83, "electron_affinity_eV": 0.82, "ionisation_energy_hse06_eV": 6.59, "electron_affinity_hse06_eV": 0.51, "gap_at_face_eV": 4.55, "filled_surface_states_above_valence_top_eV": 0.11, "empty_surface_states_below_conduction_bottom_eV": 0.35, "tensile_surface_stress_averaged_over_directions_N_per_m": 0.7, "outer_atoms_move_out_from_slab_middle_A": {"Na": -0.89}, "moment_within_spheres_of_topmost_atoms_μB": {"Mn": 4.19}, "their_moment_within_spheres_in_the_crystal_μB": {"Mn": 4.28}}, "ground_state": {"method": "r²SCAN+U", "program": "dft", "energy_above_hull_meV_per_atom": 1, "magnetic_order": "antiferromagnetic"}, "notes_on_the_results": {"notes": ["Relaxing moves Na atoms by up to 1.3 Å, so the values are of a face that has rearranged, and may no longer end as it was cut.", "The lowest of the face's empty states lies only 1.17 eV under the vacuum level, and so may reach well outside the face.", "Another cut of this face gives 0.48 J/m²."]}, "run_times": {"this_property": ["The learned potential PET-OMat, first guess at the structure, which DFT may not use (52 atoms): 10 s on 4 vCPUs (AMD EPYC).", "The learned potential PET-OMat, screening and relaxations of candidate slabs, 6 runs: from 9 s (at most 96 atoms) to 21 min (at most 200 atoms, 10 faces) on 16 vCPUs (AMD EPYC), summing to 30 min.", "r²SCAN+U relaxation in a fixed cell, 7 runs (4 k-points, spin-polarised, cell with vacuum): from 96 s (104 atoms, 11 steps) to 13 min (260 atoms, 10 steps) on 16 vCPUs (AMD EPYC), summing to 35 min.", "r²SCAN+U single point, 13 runs (spin-polarised): from 16 s (52 atoms, 24 k-points) to 5.1 min (260 atoms, 4 k-points, cell with vacuum) on 16 vCPUs (AMD EPYC), summing to 20 min.", "r²SCAN+U single point with band energies, 5 runs (spin-polarised): from 15 s (52 atoms, 12 k-points, bands at 1 k-point) to 13 min (260 atoms, 4 k-points, bands at 14 k-points, cell with vacuum) on 16 vCPUs (AMD EPYC), summing to 25 min.", "HSE06 single point, 4 runs (spin-polarised): from 32 s (52 atoms, 12 k-points) to 11 min (104 atoms, 4 k-points, cell with vacuum) on 16 vCPUs (AMD EPYC), summing to 26 min.", "Together these used 36 vCPU-hours.", "These runs were for 4 cuts of its faces together."]}}